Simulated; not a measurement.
{"formula": "SrScIrO6", "space_group": "P312", "property": "plasma frequency and Fermi velocity", "method": {"name": "r²SCAN", "program": "The DFT code and BoltzTraP2 26.3.1", "known_error": "In our tests on 28 metals, its plasma frequencies missed the measured ones by 13% in the median and were mostly too high, most of all in the magnets Fe and FeSn, at 1.7 and 2.6 times the measured."}, "notes": ["BoltzTraP2 interpolated the bands from 522 irreducible k-points. The sums over the Fermi surface are at 300 K, without spin–orbit coupling. The plasma frequency is Drude's, unscreened. All electrons are taken to have one mean free path λ, which isn't calculated. Correlations that make electrons heavier are left out.", "These are the figures of the magnetic order that is given, and can change much with that order.", "The remaining notes are on the crystal's structure and ground state.", "Without a U, r²SCAN can turn an insulating oxide or halide with moments into a metal.", "The magnetic orders were compared without spin–orbit coupling, which is strong on Ir, and can change which is lowest.", "r²SCAN can give a metal moments that are too large, or that the real one lacks, and can choose the wrong order."], "caution": "The crystal's structure or ground state is in some doubt; see the notes after the results.", "values": {"plasma_frequency_eV": 0.91, "rms_fermi_velocity_1e5_m_per_s": 0.95, "resistivity_times_mean_free_path_1e-16_ohm_m2": 62.1, "lowest_plasma_frequency_eV": 0.66, "highest_plasma_frequency_eV": 1.26, "resistivity_times_mean_free_path_along_best_axis_1e-16_ohm_m2": 33.7, "resistivity_times_mean_free_path_along_worst_axis_1e-16_ohm_m2": 107, "spin_polarisation_of_current_percent": 100}, "structure": {"cell": {"a": 5.303, "c": 5.278}, "sites": [["Sr", "1a", 0, 0, 0], ["Sc", "1d", "1/3", "2/3", 0.5], ["Ir", "1f", "2/3", "1/3", 0.5], ["O", "6l", 0.3852, 0.0274, 0.7041]], "relaxed_in": "r²SCAN", "starting_structure": "a calculated one from the Alexandria database"}, "ground_state": {"method": "r²SCAN", "program": "dft", "energy_above_hull_meV_per_atom": 92, "magnetic_order": "ferromagnetic"}, "notes_on_the_results": {"notes": ["The plasma frequency is 0.66 eV in the ab plane and 1.26 along c, with a root mean square of 0.91.", "The resistivity times λ is 107 × 10⁻¹⁶ Ω m² in the ab plane and 33.7 along c, with a harmonic mean of 62.1.", "The mean plasma frequency is 0.91 eV for the majority spin and 0.00 eV for the minority spin, which add in squares. In these sums the two spins have 0.50 and 0.00 states per eV and atom. With one relaxation time, the current's spin polarisation is 100%, in favour of the majority spin.", "The remaining notes are on the crystal's structure and ground state.", "The Ir ions lie on a symmetry axis and, by a rough count from the net moment, may have their d level partly filled. Uniform strains that split it led to no clearly lower state, but no run started from a Jahn–Teller distortion that alternates from ion to ion. So r²SCAN could have missed a gap that needs such a distortion, or an order of the orbitals or charges."]}, "run_times": {"this_property": ["r²SCAN single point with band energies, 5 runs (9 atoms, 1,536 k-points, spin-polarised): from 26 s (bands at 88 k-points) to 44 s (bands at 320 k-points) on 16 vCPUs (AMD EPYC), summing to 2.8 min.", "BoltzTraP2, band interpolation and Boltzmann transport, 3 runs (9 atoms, 4 bands): from 3 s (88 irreducible k-points) to 4 s (522 irreducible k-points) on 4 vCPUs (AMD EPYC), summing to 10 s.", "Together these used 46 vCPU-minutes."]}}